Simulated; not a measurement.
{"formula": "Ti4MoRu3", "space_group": "P4/mmm", "property": "orbital make-up of the electronic states", "method": {"name": "r²SCAN, with Löwdin's projections of the states", "program": "our DFT code", "known_error": "In our tests on 61 crystals, our DFT code and VASP agreed within 0.05 eV on a centre and 1 point on a share nine times in ten, but another choice of orbitals often changes a share by 10 to 60% of itself, and typically moves a centre by 0.1 eV, or by 0.3 for an early metal's d and 0.7 for a metal's p."}, "notes": ["Our DFT code projects the states on free atoms' orbitals, made orthogonal by Löwdin's method, and our own script averages over energy, so counts and shares are approximate.", "A shell's centre is the mean energy of the middle 80% of its filled states, over all its element's atoms, and its marks are the means around their 10% and 90% points. Its count includes its share of the bonds, so a formally empty shell has one too.", "Energies are from the Fermi level, and states are counted down to −12 eV, or −17 for Ti 3d and Mo 4d. A shell may have gaps between its marks, so its centre is a mean and needn't be a level. Weight in a distant band can pull a mark far out, and the centre too.", "Densities of states are of both spins, and are converged to about 5%, except beside narrow peaks and in dips. Those at the Fermi level are averaged over about 0.1 eV, so beside a steep edge they take in its tail.", "The rest of the states lies in shells that aren't named, such as most elements' outer s, or in no orbital, as between the atoms. Most metals' empty p shells aren't projected on, so their neighbours' counts and shares take in part of that weight."], "structure": {"cell": {"a": 3.076, "c": 12.458}, "sites": [["Ti", "2g", 0, 0, 0.1295], ["Ti", "2g", 0, 0, 0.3763], ["Mo", "1c", 0.5, 0.5, 0], ["Ru", "1d", 0.5, 0.5, 0.5], ["Ru", "2h", 0.5, 0.5, 0.255]], "relaxed_in": "r²SCAN", "starting_structure": "a calculated one from the Alexandria database"}, "values": {"filled_shells": {"Ti 3d": {"electrons_per_atom": 2.8, "centre_eV": -2.22, "lower_mark_eV": -4.1, "upper_mark_eV": -0.5}, "Mo 4d": {"electrons_per_atom": 5.5, "centre_eV": -1.88, "lower_mark_eV": -3.6, "upper_mark_eV": -0.5}, "Ru 4d": {"electrons_per_atom": 7.4, "centre_eV": -2.75, "lower_mark_eV": -4.2, "upper_mark_eV": -1.3}}, "states_at_the_fermi_level_per_eV_per_atom": 0.57, "mean_states_per_eV_per_atom_in_ranges_from_the_fermi_level": {"−1.5 to 0 eV": 0.91, "−0.3 to 0 eV": 0.54, "0 to 0.3 eV": 0.58, "0 to 1.5 eV": 0.78}, "shares_at_the_fermi_level_percent": {"Ti 3d": 38, "Mo 4d": 29, "Ru 4d": 16, "the rest": 18}, "states_at_the_fermi_level_per_eV_per_atom_of_its_element": {"Ti 3d": 0.43, "Mo 4d": 1.3, "Ru 4d": 0.24}}, "ground_state": {"method": "r²SCAN", "program": "our DFT code", "energy_above_hull_meV_per_atom": 32, "magnetic_order": "none"}, "notes_on_the_results": {"notes": ["Within 1.5 eV of the Fermi level the density of states, per eV and atom and averaged over about 0.1 eV, is highest (1.91) at +1.35 eV. Within 1.5 eV of the Fermi level it is lowest (0.24) at +0.45 eV."]}, "run_times": {"this_property": ["Our DFT code, r²SCAN single point with density of states (8 atoms, 432 k-points, 2,646-point k-mesh for the density of states): 13 s on 16 vCPUs (AMD EPYC)."]}}